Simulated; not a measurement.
{"formula": "BaYZn3GaO7", "space_group": "P6_3mc", "property": "piezoelectric response", "method": {"name": "r²SCAN, from the Berry phases and stresses of strained cells, the Born charges and the vibrations at Γ, at 0 K", "program": "dft", "known_error": "In our tests of r²SCAN on three crystals like wurtzite, d₃₃ was 2 to 20% from the measured one, and a soft crystal's coefficients, or those whose electrons' and atoms' parts largely cancel, can be much further off."}, "notes": ["The remaining notes are on the crystal's structure and ground state.", "The gap in r²SCAN is typically 20 to 30% too narrow, by our tests."], "structure": {"cell": {"a": 6.336, "c": 10.304}, "sites": [["Ba", "2b", "1/3", "2/3", 0], ["Y", "2b", "1/3", "2/3", 0.3488], ["Zn", "6c", 0.1708, 0.8292, 0.6643], ["Ga", "2a", 0, 0, 0.4137], ["O", "2a", 0, 0, 0.2326], ["O", "6c", 0.1588, 0.8412, 0.4719], ["O", "6c", 0.4929, 0.5071, 0.2144]], "relaxed_in": "r²SCAN", "starting_structure": "a calculated one from the Materials Project"}, "values": {"largest_longitudinal_e_C_per_m2": null, "largest_longitudinal_d_pC_per_N": null, "largest_shear_d_pC_per_N": null, "size_of_hydrostatic_d_pC_per_N": null, "largest_longitudinal_g_mV_m_per_N": null, "largest_thickness_coupling_k2_percent": null, "largest_shear_thickness_coupling_k2_percent": null, "largest_clamped_film_e31f_C_per_m2": null, "largest_harvesting_figure_GPa": null, "e_C_per_m2": null, "d_pC_per_N": null}, "ground_state": {"method": "r²SCAN", "program": "dft", "energy_above_hull_meV_per_atom": 0, "magnetic_order": "none"}, "notes_on_the_results": {"notes": ["No reliable coefficients were found. A vibration at Γ is imaginary, at 63i cm⁻¹, so in r²SCAN the crystal would distort, unless zero-point motion or heat holds it. The response to a strain is given only at a minimum. That vibration's kinetic energy is 85% O and 15% Zn. Moving the atoms along the vibration at 63i cm⁻¹ would lower the space group to P31c."]}, "run_times": {"this_property": ["r²SCAN DFPT Γ-point phonons, permittivity and Born charges with their ground state (26 atoms, 75 k-points, further k-points of its own for the field's response): 2.0 min on 16 vCPUs (AMD EPYC)."]}}